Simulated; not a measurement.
{"formula": "BaPb(SO4)2", "space_group": "Pmc2_1", "property": "electric field gradients and quadrupole couplings", "method": {"name": "r²SCAN", "program": "dft", "known_error": "In our tests on 74 crystals, 83 quadrupole couplings of various elements lay typically 10% from the measured ones, and within 25% four times in five, though small ones can be far off."}, "notes": ["The gradients are for atoms at rest. Vzz is the tensor's principal value of largest size. A coupling is the size of eQVzz/h, for the isotope's tabulated quadrupole moment Q (Stone, IAEA, INDC(NDS)-0833, 2021). A site's number counts its element's sites in the structure's order.", "Spin–orbit coupling is left out, which can move the gradients at and beside Pb. In our tests it moved some heavy elements' by next to nothing, and Bi's in Bi₂Se₃ by over half.", "We haven't compared a gradient at Pb with measurement, so the known error doesn't cover it.", "The remaining notes are on the crystal's structure and ground state.", "The gap in r²SCAN is typically 20 to 30% too narrow, by our tests.", "With spin–orbit coupling a gap in r²SCAN is usually too narrow, so it needn't be nearer the real one than the gap without."], "values": {"sites": {"Ba": {"Vzz_1e21_V_per_m2": -9.66, "asymmetry": 0.24, "isotope": "137Ba", "quadrupole_coupling_size_MHz": 55.1, "highest_NQR_line_MHz": 27.8}, "Pb": {"Vzz_1e21_V_per_m2": -3.86, "asymmetry": 0.77}, "S1": {"Vzz_1e21_V_per_m2": -1.2, "asymmetry": 0.53, "isotope": "33S", "quadrupole_coupling_size_MHz": 2.02, "highest_NQR_line_MHz": 1.06}, "S2": {"Vzz_1e21_V_per_m2": 0.76, "asymmetry": 0.72, "isotope": "33S", "quadrupole_coupling_size_MHz": 1.28, "highest_NQR_line_MHz": 0.692}, "O1": {"Vzz_1e21_V_per_m2": 12.9, "asymmetry": 0.1, "Vzz_axis": "towards a neighbouring S", "isotope": "17O", "quadrupole_coupling_size_MHz": 7.95, "highest_NQR_line_MHz": 2.38}, "O2": {"Vzz_1e21_V_per_m2": 13.1, "asymmetry": 0.07, "Vzz_axis": "towards a neighbouring S", "isotope": "17O", "quadrupole_coupling_size_MHz": 8.09, "highest_NQR_line_MHz": 2.42}, "O3": {"Vzz_1e21_V_per_m2": 13.4, "asymmetry": 0.04, "Vzz_axis": "towards a neighbouring S", "isotope": "17O", "quadrupole_coupling_size_MHz": 8.29, "highest_NQR_line_MHz": 2.49}, "O4": {"Vzz_1e21_V_per_m2": 13.3, "asymmetry": 0.04, "Vzz_axis": "towards a neighbouring S", "isotope": "17O", "quadrupole_coupling_size_MHz": 8.23, "highest_NQR_line_MHz": 2.47}, "O5": {"Vzz_1e21_V_per_m2": 13.0, "asymmetry": 0.09, "Vzz_axis": "towards a neighbouring S", "isotope": "17O", "quadrupole_coupling_size_MHz": 8.05, "highest_NQR_line_MHz": 2.41}, "O6": {"Vzz_1e21_V_per_m2": 12.9, "asymmetry": 0.07, "Vzz_axis": "towards a neighbouring S", "isotope": "17O", "quadrupole_coupling_size_MHz": 7.99, "highest_NQR_line_MHz": 2.39}}}, "structure": {"cell": {"a": 5.452, "b": 7.008, "c": 8.679}, "sites": [["Ba", "2a", 0, 0.0851, 0], ["Pb", "2b", 0.5, 0.4048, 0.358], ["S", "2a", 0, 0.4327, 0.6076], ["S", "2b", 0.5, 0.0607, 0.7426], ["O", "2a", 0, 0.3182, 0.4638], ["O", "2a", 0, 0.3118, 0.7445], ["O", "2b", 0.5, 0.1391, 0.5854], ["O", "2b", 0.5, 0.2108, 0.8623], ["O", "4c", 0.2226, 0.4422, 0.1057], ["O", "4c", 0.2814, 0.0645, 0.264]], "relaxed_in": "r²SCAN", "starting_structure": "a calculated one from the Materials Project"}, "ground_state": {"method": "r²SCAN", "program": "dft", "energy_above_hull_meV_per_atom": 5, "magnetic_order": "none"}, "notes_on_the_results": {"notes": ["By Löwdin's projections, O2's p orbital along the axis of Vzz holds 1.45 electrons, and the two across it 1.78 each on average; O3's p orbital along the axis of Vzz holds 1.45 electrons, and the two across it 1.78 each on average; O4's p orbital along the axis of Vzz holds 1.44 electrons, and the two across it 1.77 each on average. These counts move charge from anions to cations, so they compare only between sites with like neighbours, and to about 0.03 electron. In our tests such counts followed large changes of a gradient, but not always those of about 10%."]}, "run_times": {"this_property": ["r²SCAN single point with electric field gradients (24 atoms, 120 k-points): 12 s on 16 vCPUs (Intel Xeon).", "r²SCAN single point (24 atoms, 120 k-points): 24 s on 16 vCPUs (Intel Xeon).", "Together these used 9.6 vCPU-minutes."]}}